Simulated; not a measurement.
{"formula": "Ag6ZrF12", "space_group": "R-3", "property": "a calculation that gave no result", "of": {"calculation": "the phonons' Boltzmann equation", "settings": {"functional": "r2SCAN", "temperature": 300, "grain": 100}}, "method": {"name": "the phonons' Boltzmann equation, for the crystal as relaxed in r²SCAN", "program": "dft"}, "notes": ["The remaining notes are on the crystal's structure and ground state.", "Without a U, r²SCAN can turn an insulating oxide or halide with moments into a metal.", "r²SCAN can give a metal moments that are too large, or that the real one lacks, and can choose the wrong order."], "structure": {"cell": {"a": 10.207, "c": 9.678}, "sites": [["Ag", "18f", 0.037, 0.246, 0.6445], ["Zr", "3a", 0, 0, 0], ["F", "18f", 0.0168, 0.2308, 0.3969], ["F", "18f", 0.0473, 0.182, 0.8832]], "relaxed_in": "r²SCAN", "starting_structure": "a calculated one from the Alexandria database"}, "ground_state": {"method": "r²SCAN", "program": "dft", "energy_above_hull_meV_per_atom": 31, "magnetic_order": "ferromagnetic"}, "notes_on_the_results": {"notes": ["The conductivity isn't settled, since in 23 of the 37 pairs of displaced supercells the electrons settled with other magnetic moments than the crystal's at rest. The supercells have other k-points and another smearing than the ground state, which can change a metal's moments too.", "The remaining notes are on the crystal's structure and ground state.", "The ground state's Fermi level lies about 0.3 eV below a gap of about 1.7 eV, with 2 holes between them for every 19 atoms."]}, "run_times": {"this_calculation": ["Drawing of randomly displaced supercells: 2 s on 4 vCPUs (Intel Xeon).", "r²SCAN single point, 78 runs (spin-polarised): from 35 s (57 atoms, 18 k-points) to 4.2 min (95 atoms, 36 k-points) on 16 vCPUs (AMD EPYC), summing to 2.0 h.", "Together these used 33 vCPU-hours."]}}